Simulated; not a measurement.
{"formula": "Sn2TeSe3", "space_group": "Pm", "property": "lattice thermal conductivity", "of": {"temperature_K": 600}, "method": {"name": "the phonons' Boltzmann equation with three-phonon, four-phonon and isotope scattering, and wave-like tunnelling between branches, on forces from r²SCAN+rVV10", "program": "The DFT code, phono3py 4.13 and FourPhonon 1.3, with our own scripts for the force constants", "known_error": "In our test of r²SCAN+rVV10 near 300 K on 14 crystals of layers or chains, and none of molecules, it was typically a factor of 1.4 from the measured value, and mostly too high."}, "notes": ["Te and Se are ordered here on sites with like surroundings, over which a real sample may mix them at random. The conductivity is the ordered model's. Scattering by disorder is left out, so the disordered alloy's may be several times lower, above all where it mixes unlike masses.", "The conductivity is a mean over directions, for the perfect lattice as it is at 0 K, whether or not that survives to this temperature.", "The force constants were fitted to the forces in 244 randomly displaced supercells, without the long-range forces of Born charges, for which the crystal's gap in r²SCAN+rVV10 is too narrow.", "Across weak bonds the value is the least sure: in three layered crystals, other random supercells moved it by 11 to 24%, and the ratio of the best direction to the worst by up to 37%.", "The strongest bonds set the cubic forces' share, which says little of a loosely held atom.", "The carriers' medians are weighted by the heat that each mode carries, and that of the free path needn't be the product of the other two. These medians follow whichever modes still carry the heat, so more scattering can raise them.", "The carriers' speed along a direction is only its part that way, and the figures that name no direction are of the mean.", "Branches are counted from the lowest at each wavevector.", "The phonons' mesh has 2,057 wavevectors, and a listed mode's share of the heat is that of all its equivalent wavevectors together. The modes nearest Γ also stand for the longer waves that the mesh misses, so their shares, and those of the lowest frequencies, depend on the mesh.", "Tunnelling between branches is in the conductivity, and is left out of the shares of the heat and of the medians.", "An element's sites are numbered in the order in which the structure lists them.", "Wavevectors q are in the reciprocal axes of the conventional cell.", "The values leave out spin–orbit coupling."], "caution": "Some of these results are doubtful; see the notes after them.", "structure": {"cell": {"a": 6.366, "b": 3.909, "c": 6.744, "beta": 90.17}, "sites": [["Sn", "1a", 0, 0, 0], ["Sn", "1b", 0.0086, 0.5, 0.5063], ["Te", "1a", 0.7233, 0, 0.3393], ["Se", "1a", 0.2522, 0, 0.6741], ["Se", "1b", 0.2475, 0.5, 0.1677], ["Se", "1b", 0.7596, 0.5, 0.832]], "relaxed_in": "r²SCAN+rVV10", "starting_structure": "a calculated one from the Open Quantum Materials Database"}, "values": {"conductivity_W_per_m_K": 2.1, "conductivity_by_axis_W_per_m_K": {"a": 0.5, "b": 2.8, "c": 2.9}, "isotopically_pure_conductivity_W_per_m_K": 2.1, "conductivity_in_100_nm_grains_W_per_m_K": 1.7, "conductivity_by_axis_within_one_100_nm_grain_W_per_m_K": {"a": 0.33, "b": 2.3, "c": 2.3}, "frequency_below_which_heat_is_carried_in_100_nm_grains_cm-1": {"50%": 50, "90%": 95}, "percent_of_heat_by_the_lowest_three_branches_in_100_nm_grains": 60, "lattice_thermal_diffusivity_mm2_per_s": 1.4, "isochoric_heat_capacity_MJ_per_m3_K": 1.47, "heat_carriers": {"median_free_path_nm": 13, "median_speed_km_per_s": 2.1, "median_lifetime_ps": 5.4, "percent_of_heat_capacity_that_carries_half_the_heat": 2.6}, "heat_carriers_along_the_best_direction": {"median_speed_km_per_s": 1.9, "median_lifetime_ps": 5.2, "percent_of_heat_capacity_that_carries_half_the_heat": 1.3}, "heat_carriers_along_the_worst_direction": {"median_speed_km_per_s": 1.1, "median_lifetime_ps": 24, "percent_of_heat_capacity_that_carries_half_the_heat": 0.16}, "frequency_below_which_heat_is_carried_cm-1": {"50%": 42, "90%": 90}, "percent_of_heat_by_frequency_cm-1": {"0 to 20": 17, "20 to 40": 30, "40 to 60": 18, "60 to 80": 18, "80 to 100": 10, "100 to 120": 3, "over 120": 4}, "percent_of_heat_by_branch": {"1": 13, "2": 21, "3": 32, "4": 16, "5": 9, "6": 2, "7 to 18": 6}, "modes_that_carry_the_most_heat": [{"branch": 3, "at": "q = (0, 0, 1/11)", "equivalent_wavevectors": 2, "frequency_cm-1": 18, "speed_km_per_s": 4.0, "lifetime_ps": 52, "percent_of_heat": 1.9}, {"branch": 3, "at": "q = (1/11, 0, 1/11)", "equivalent_wavevectors": 2, "frequency_cm-1": 19, "speed_km_per_s": 3.6, "lifetime_ps": 67, "percent_of_heat": 1.8}, {"branch": 3, "at": "q = (1/11, 1/17, −1/11)", "equivalent_wavevectors": 4, "frequency_cm-1": 28, "speed_km_per_s": 3.8, "lifetime_ps": 30, "percent_of_heat": 1.5}, {"branch": 3, "at": "q = (1/11, 1/17, 0)", "equivalent_wavevectors": 4, "frequency_cm-1": 22, "speed_km_per_s": 3.6, "lifetime_ps": 28, "percent_of_heat": 1.5}, {"branch": 3, "at": "q = (0, 1/17, 1/11)", "equivalent_wavevectors": 4, "frequency_cm-1": 27, "speed_km_per_s": 3.9, "lifetime_ps": 24, "percent_of_heat": 1.5}, {"branch": 3, "at": "q = (0, 1/17, 0)", "equivalent_wavevectors": 2, "frequency_cm-1": 20, "speed_km_per_s": 3.9, "lifetime_ps": 38, "percent_of_heat": 1.4}, {"branch": 3, "at": "q = (1/11, 0, 0)", "equivalent_wavevectors": 2, "frequency_cm-1": 10, "speed_km_per_s": 1.9, "lifetime_ps": 170, "percent_of_heat": 1.4}, {"branch": 2, "at": "q = (1/11, 0, −1/11)", "equivalent_wavevectors": 2, "frequency_cm-1": 12, "speed_km_per_s": 2.1, "lifetime_ps": 110, "percent_of_heat": 0.9}], "heat_capacity_weighted_anharmonic_linewidth_percent_of_frequency": 4.4, "cubic_forces_at_classical_thermal_displacements_percent_of_harmonic": 26, "four_phonon_percent_of_heat_carrying_phonons_scattering": 9, "tunnelling_percent_of_conductivity": 7}, "ground_state": {"method": "r²SCAN+rVV10", "program": "dft", "energy_above_hull_meV_per_atom": 31, "magnetic_order": "none"}, "notes_on_the_results": {"notes": ["The conductivity would be 10% higher without four-phonon scattering, and 3% lower in the relaxation-time approximation.", "Our own correction for the longest sound waves, which phono3py's mesh samples poorly, gives 7% of the conductivity.", "The grains' walls are taken to scatter every phonon. The conductivity in grains includes 0.15 W/(m K) of tunnelling, which was calculated again with the walls' scattering added to the modes' widths. The values by axis within one grain include tunnelling.", "Tunnelling isn't calculated again for the mean values without four-phonon scattering and with one isotope of each element, but is held at 0.15 W/(m K).", "By the fitted force constants, the lowest optical mode at Γ is 58 cm⁻¹, with 59% of its kinetic energy on Sn (30% on Sn1 and 29% on Sn2), 25% on Se and 15% on Te; and the lowest mode of the waves that double the cell, at q = (1/2, 0, 0), is 22 cm⁻¹, moving the atoms mostly along b, with 43% of its kinetic energy on Sn (22% on Sn2 and 21% on Sn1), 38% on Se (14% on Se1 and 13% on Se3) and 18% on Te. Under 40 cm⁻¹ the fit can be off by tens of cm⁻¹, and can hide a weak instability. A mode can be low because its atoms are heavy, so these shares needn't show which atom is held most loosely.", "At 600 K its phonons are strongly damped. Heat then also shifts their frequencies, which is left out, and can change the value by a third or more.", "A separate calculation of its harmonic spectrum, by frozen waves, found no imaginary mode at its own wavevectors.", "The remaining notes are on the crystal's structure and ground state.", "In r²SCAN+rVV10, a gap as narrow as this crystal's is often half the real one, or less."]}, "run_times": {"this_property": ["Drawing of randomly displaced supercells: 2 s on 4 vCPUs (AMD EPYC).", "r²SCAN+rVV10 single point, 248 runs: from 11 s (18 atoms, 42 k-points) to 46 s (30 atoms, 4×4×4 k-mesh) on 16 vCPUs (AMD EPYC), summing to 77 min.", "phono3py and FourPhonon, phonon Boltzmann transport with three-phonon scattering and randomly sampled four-phonon processes, after a fit of force constants to given forces (6 atoms, 2,057 three-phonon q-points): 6.1 min on 16 vCPUs (AMD EPYC).", "Together these used 22 vCPU-hours."]}}